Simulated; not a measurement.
{"formula": "NaCaMnO4", "space_group": "Cmcm", "property": "magnetocrystalline anisotropy and orbital moments", "method": {"name": "r²SCAN with spin–orbit coupling, in the projected form, by second variation", "program": "dft", "known_error": "Our tests hardly cover such a crystal, and so don't give its error. r²SCAN has no unique form for spins that can tilt. On 60 random magnets with small cells, in the DFT code but with older PAW data and coarser k-meshes, the spin–orbit part in its multicollinear form, which we trust less, differed from the projected form's by a median of 21%, and had the other sign for 6. In the projected form, second variation came within 10% of self-consistent runs for 56 of the 58 of those that had both."}, "notes": ["These values belong to the calculated collinear order, which may well not be the real one, and another order would have others.", "The anisotropy is for 0 K, and includes the dipolar energy. We haven't tested the orbital moments against measurements.", "An element's sites are numbered as they come in the structure.", "The remaining notes are on the crystal's structure and ground state.", "In our tests on oxides, the gap in r²SCAN with a U missed measured ones by 0.5 eV on average, and was about as often too wide as too narrow.", "r²SCAN+U can choose the wrong magnetic order, or give one to a crystal that really has none."], "caution": "Some of these results are doubtful; see the notes after them.", "structure": {"cell": {"a": 5.791, "b": 9.189, "c": 7.15}, "sites": [["Na", "4c", 0, 0.3206, 0.25], ["Ca", "4a", 0, 0, 0], ["Mn", "4c", 0, 0.6478, 0.25], ["O", "8f", 0, 0.2477, 0.5599], ["O", "8g", 0.2393, 0.5374, 0.25]], "relaxed_in": "r²SCAN+U (U = 1.7 eV on Mn)", "starting_structure": "a calculated one from the Open Quantum Materials Database"}, "values": {"anisotropy_constant_MJ_per_m3": 0.0091, "anisotropy_energy_meV_per_magnetic_atom": 0.0054, "easy_axis": "b", "hard_axis": "c", "direction_is_clear_of_the_known_error": false, "orbital_moments_μB": {"spins along b": {"Mn": -0.022, "O1": 0.002}, "spins along a": {"Mn": -0.02, "O1": 0.003}}}, "ground_state": {"method": "r²SCAN+U", "program": "dft", "energy_above_hull_meV_per_atom": 36, "magnetic_order": "antiferromagnetic"}, "notes_on_the_results": {"notes": ["In the calculated order, spins are opposed in all of the Mn–Mn pairs at 4.49 Å and in all at 4.97 Å. The real crystal's pattern can be another.", "These values may be far off, even in sign, since it is an insulator whose Mn has 2 of one spin's d orbitals, and none of the other's, over 80% full.", "Spin–orbit coupling is added to the collinear state by second variation. In r²SCAN the spin moments within atomic spheres are Mn ±1.43, O1 ±0.07, O2 ±0.04 μB. This calculation leaves out the U, so its moments and gap differ from the ground state's. Without spin–orbit coupling, and on a rough k-mesh, the gap is about 2.0 eV.", "The easiest direction comes out as b. Spins along a cost 0.0054 meV per magnetic atom more, and along c, the hardest, 0.0102. The barrier between the first two is K = 0.0091 MJ/m³. K is less than semilocal functionals usually miss by in an insulator, so which direction is easier isn't settled.", "In meV per magnetic atom, the energy along a less that along b is made of +0.0038 from spin–orbit coupling in second variation and +0.0017 from the dipolar fields between the atoms (without a sample's shape). Half the change in each element's spin–orbit energy is Na −0.0001, Ca −0.0001, Mn +0.0037, O +0.0001. That splits what two elements cause together equally between them, and would add up to the first part if second order were exact.", "Orbital moments are means over a site's atoms, projected on orthogonalised (Löwdin) atomic orbitals, in second variation, and positive where parallel to the atom's spin.", "The dipolar part is summed over the spin density of the run without spin–orbit coupling. It leaves out each atom's field on itself, taking an atom to be all the points that lie nearest to it. With touching spheres as the atoms, it would be +0.0003 meV per magnetic atom, in place of +0.0017.", "In its projected form, r²SCAN sees the spin density only along the direction that is being tested, so a tilt of the spins away from that direction has no exchange field.", "The finest k-mesh has 512 points, with a smearing of 0.05 eV. The directions are compared by their free energies at that smearing. The PAW data and the cutoff, of 594 eV, are the defaults of the DFT code."]}, "run_times": {"this_property": ["r²SCAN single point (14 atoms, 64 k-points, spin-polarised): 35 s on 4 vCPUs (Intel Xeon).", "NumPy and SciPy, dipolar sum over the spin density: 16 s on 4 vCPUs (Intel Xeon).", "r²SCAN single point with force-theorem magnetic anisotropy, continued from the converged state, 2 runs (14 atoms, 64 k-points, spin-polarised): 89 s and 4.2 min (512-point k-mesh for the non-self-consistent bands) on 4 vCPUs (Intel Xeon).", "Together these used 26 vCPU-minutes."]}}